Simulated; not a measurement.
{"formula": "Mg3(BO3)2", "space_group": "Pnnm", "property": "point defect", "of": {"defect": "Cl on O's site", "site": ["O", "8h", 0.2019, 0.7044, 0.3609]}, "method": {"name": "HSE06 supercell at one k-point, with the atoms held where r²SCAN left them after a search in PBEsol, and corrected for its size", "program": "VASP 6.6.1, with our DFT code for the band gap and the permittivities, and pydefect 0.10.1 for the correction"}, "notes": ["Charges from +1 to −1 were calculated, in a supercell of 88 atoms whose images lie 10.0 Å apart. There, at one mean-value k-point, away from Γ, VASP relaxed eleven defect structures with PBEsol, and then, with r²SCAN, the best at each charge that the defect held. A relaxation stops, often at its first step in the second functional, once it is predicted to gain under 4 meV more in the first or 8 meV in the second, and that gain is counted. One that runs out of steps may have up to 50 meV left. The size correction (after Kumagai and Oba) uses a static permittivity of 7.0 to 7.4 by axis. Of two sites it is on the one that is lowest at a charge of +1, by 0.38 eV in PBEsol. Its other charges were started only there, and on another site its levels may differ.", "Only the nearest neighbours are listed, so longer bonds may be left out.", "The remaining notes are on the crystal's structure and ground state.", "The gap in r²SCAN is typically 20 to 30% too narrow, by our tests."], "caution": "Some of these results are doubtful; see the notes after them.", "structure": {"cell": {"a": 4.499, "b": 5.39, "c": 8.411}, "sites": [["Mg", "2a", 0, 0, 0], ["Mg", "4f", 0, 0.5, 0.1867], ["B", "4g", 0.4539, 0.2555, 0], ["O", "4g", 0.2508, 0.6793, 0], ["O", "8h", 0.2019, 0.7044, 0.3609]], "relaxed_in": "r²SCAN", "starting_structure": "a measured one from the Crystallography Open Database"}, "values": {"host_band_gap_eV": 7.27, "stable_charges": [1, -1], "transition_levels": [{"charges": "+1/-1", "above_valence_band_eV": 5.05, "below_conduction_band_eV": 2.22}]}, "ground_state": {"method": "r²SCAN", "program": "our DFT code", "energy_above_hull_meV_per_atom": 0, "magnetic_order": "none"}, "notes_on_the_results": {"notes": ["VASP then ran HSE06 on three of the defect's structures and on the perfect cell, with the atoms held. Those are the states that were stable in r²SCAN or might become so, and the hybrid hasn't tested any other charge. The valence-band top is the perfect cell's highest level, moved by r²SCAN's step from its k-point to the true top, and the gap of 7.3 eV is HSE06's by our DFT code.", "As the Fermi level rises through the gap, the defect's charge goes from +1 to −1. (+1/−1) lies 5.05 eV above the valence-band top and 2.22 eV below the conduction-band bottom. It takes more than one electron at once (negative U), and there the charge 0 lies 0.36 eV higher.", "Counting from the valence-band top, the study from r²SCAN's energies, in the same gap, has (+1/−1) at 5.06 eV.", "At a charge of +1, it has 1 B at 1.91 Å and 3 Mg at 2.31 to 2.41 Å, where O had 1 B at 1.39 Å and 3 Mg at 2.05 to 2.12 Å. At a charge of −1, it has 3 Mg at 2.25 to 2.33 Å, 1 B at 2.37 Å and 1 O at 2.73 Å, where O had 1 B at 1.39 Å, 3 Mg at 2.05 to 2.12 Å and 1 O at 2.34 Å, and lies 0.3 Å off the site, and one B atom has moved 0.8 Å away from the defect's site.", "HSE06 often makes so wide a gap too narrow, by a few tenths of an eV or, in the widest, by over 2 eV, so levels may lie further from one edge or both than is given, and one just inside the true gap may be missed."], "on_the_method": {"known_error": "Twenty donors' levels were 0.13 eV from measured ones on average, but the eight deeper than 0.1 eV were 0.3 off and the worst 1.2."}}, "run_times": {"this_property": ["Our DFT code, r²SCAN single point (22 atoms, 48 k-points): 7 s on 4 vCPUs (AMD EPYC).", "Our DFT code, HSE06 single point with band energies (22 atoms, 32 k-points, bands at 1 k-point): 38 s on 16 vCPUs (AMD EPYC).", "Our DFT code, r²SCAN single point with band energies (22 atoms, 108 k-points, bands at 4 k-points): 11 s on 4 vCPUs (AMD EPYC).", "Our DFT code, r²SCAN DFPT Γ-point phonons, permittivity and Born charges with their ground state (22 atoms, 48 k-points, further k-points of its own for the field's response): 25 s on 16 vCPUs (AMD EPYC).", "pydefect, finite-size charge corrections, 12 runs: 2 to 3 s each on 4 vCPUs, summing to 31 s.", "Its runs, timed or not, include those on the perfect crystal, and the semilocal search for the defect's structures."]}}